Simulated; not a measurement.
{"formula": "Y3Pt2Al9", "space_group": "Immm", "property": "plasma frequency and Fermi velocity", "method": {"name": "r²SCAN", "program": "The DFT code and BoltzTraP2 26.3.1", "known_error": "In our tests on 28 metals, its plasma frequencies missed the measured ones by 13% in the median and were mostly too high, most of all in the magnets Fe and FeSn, at 1.7 and 2.6 times the measured."}, "notes": ["BoltzTraP2 interpolated the bands from 350 irreducible k-points. The sums over the Fermi surface are at 300 K, without spin–orbit coupling. The plasma frequency is Drude's, unscreened. All electrons are taken to have one mean free path λ, which isn't calculated. Correlations that make electrons heavier are left out."], "structure": {"cell": {"a": 4.235, "b": 10.021, "c": 12.309}, "sites": [["Y", "2a", 0, 0, 0], ["Y", "4i", 0, 0, 0.3122], ["Pt", "4h", 0, 0.2136, 0.5], ["Al", "2d", 0.5, 0, 0.5], ["Al", "8l", 0, 0.2822, 0.125], ["Al", "8l", 0, 0.3687, 0.3385]], "relaxed_in": "r²SCAN", "starting_structure": "a calculated one from the Alexandria database"}, "values": {"plasma_frequency_eV": 3.75, "rms_fermi_velocity_1e5_m_per_s": 5.53, "resistivity_times_mean_free_path_1e-16_ohm_m2": 20.5, "lowest_plasma_frequency_eV": 2.68, "highest_plasma_frequency_eV": 4.27, "resistivity_times_mean_free_path_along_best_axis_1e-16_ohm_m2": 15.9, "resistivity_times_mean_free_path_along_worst_axis_1e-16_ohm_m2": 36.4}, "ground_state": {"method": "r²SCAN", "program": "dft", "energy_above_hull_meV_per_atom": 62, "magnetic_order": "none"}, "notes_on_the_results": {"notes": ["The plasma frequency is 4.27 eV along a, 4.09 along b and 2.68 along c, with a root mean square of 3.75. On their own k-mesh, these sums have 0.33 states per eV and atom at the Fermi level.", "The resistivity times λ is 15.9 × 10⁻¹⁶ Ω m² along a, 18.0 along b and 36.4 along c, with a harmonic mean of 20.5."]}, "run_times": {"this_property": ["r²SCAN single point with band energies, 5 runs (14 atoms, 160 k-points): from 8 s (bands at 60 k-points) to 18 s (bands at 320 k-points) on 16 vCPUs (AMD EPYC), summing to 63 s.", "BoltzTraP2, band interpolation and Boltzmann transport, 3 runs (14 atoms, 5 bands): from 4 s (60 irreducible k-points) to 4 s (350 irreducible k-points) on 4 vCPUs (AMD EPYC), summing to 12 s.", "Together these used 18 vCPU-minutes."]}}